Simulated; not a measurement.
{"material": "amorphous Zr₆₆Sc₂₂Al₆Nb₆ oxide", "nominal_atomic_percent": {"Al": 2.08, "Nb": 2.08, "O": 65.4, "Sc": 7.61, "Zr": 22.84}, "how_its_cells_were_made": "The learned potential PET-MAD-S 1.6 cooled 6 melts of about 101 atoms (starting temperature 3400 to 3700 K) at 77 to 230 K/ps, with its pressure corrected to DFT's, to 45% of their starting temperature, and then to 300 K in a few ps. VASP, in r²SCAN+rVV10 without spin, then relaxed each glass's atoms and volume at 0 K. Springs kept the hot anions from pairing. So fast a quench leaves more disorder than a real glass has, and the composition may really crystallise or unmix.", "cell": "Number 1 of 6. One cell's values scatter about the glass's.", "atoms_in_the_cell": {"Al": 2, "Nb": 2, "O": 66, "Sc": 8, "Zr": 23}, "structure": {"method": "A learned potential's quench, last relaxed in r²SCAN+rVV10 by our DFT code.", "cubic_cell_side_angstrom": 10.735, "positions_angstrom": {"Al": [[1.4, 2.83, 0.92], [8.43, 8.53, 7.23]], "Nb": [[3.45, 4.81, 0.48], [8.57, 3.05, 7.43]], "O": [[0.3, 10.16, 5.44], [8.11, 2.15, 3.55], [9.18, 9.73, 2.89], [9.64, 1.78, 8.91], [3.51, 0.42, 3.03], [8.26, 4.77, 1.26], [7.4, 6.15, 6.56], [0.11, 2.07, 4.42], [1.92, 4.07, 10.35], [4.61, 3.23, 10.64], [9.42, 7.77, 5.96], [9.14, 1.42, 1.26], [2.59, 5.2, 5.98], [5.96, 8.22, 3.69], [8.42, 1.22, 6.3], [8.93, 7.48, 0.87], [8.94, 10.01, 8.0], [2.19, 3.01, 7.44], [1.34, 7.69, 5.44], [9.5, 4.45, 8.46], [3.86, 5.74, 9.68], [6.7, 4.89, 9.54], [0.58, 8.03, 8.14], [10.54, 2.66, 6.9], [4.93, 6.13, 7.19], [4.16, 0.4, 0.01], [4.32, 5.96, 4.16], [2.59, 2.32, 4.91], [1.41, 4.61, 3.78], [5.67, 8.13, 9.08], [5.4, 0.35, 6.04], [2.88, 10.57, 5.52], [3.25, 8.24, 3.34], [7.12, 2.27, 8.27], [5.19, 5.13, 1.63], [6.71, 5.49, 4.16], [6.93, 1.96, 0.05], [3.25, 9.13, 8.39], [1.22, 0.02, 7.91], [2.85, 6.16, 1.78], [1.01, 9.68, 2.85], [7.95, 3.69, 5.83], [6.29, 10.61, 9.12], [1.23, 9.59, 0.13], [3.78, 8.5, 0.83], [1.23, 5.21, 8.25], [8.82, 7.16, 3.48], [8.71, 7.31, 8.58], [5.3, 2.84, 5.12], [3.96, 0.78, 8.16], [6.21, 7.67, 1.05], [6.27, 0.2, 3.63], [0.89, 1.51, 2.09], [1.39, 1.71, 10.18], [2.91, 3.21, 1.8], [5.82, 2.67, 2.29], [9.54, 4.63, 3.45], [0.02, 3.92, 1.24], [0.62, 7.11, 3.0], [4.29, 8.51, 5.93], [10.39, 5.23, 5.9], [0.6, 6.96, 0.4], [4.64, 3.29, 7.76], [6.98, 10.1, 1.03], [6.74, 8.57, 6.72], [9.4, 9.96, 10.58]], "Sc": [[5.32, 1.91, 9.25], [5.31, 4.23, 3.62], [7.25, 1.12, 2.03], [4.17, 1.74, 1.59], [4.71, 7.12, 2.29], [10.18, 0.52, 7.0], [10.21, 8.25, 10.0], [10.47, 10.62, 1.43]], "Zr": [[6.61, 6.46, 8.45], [5.74, 6.94, 5.47], [9.88, 2.76, 2.76], [1.61, 0.67, 4.03], [7.73, 8.41, 2.19], [6.92, 1.59, 5.07], [3.37, 4.88, 7.82], [8.61, 5.63, 4.91], [9.97, 5.88, 1.72], [1.91, 8.16, 1.55], [2.29, 6.31, 4.2], [0.63, 3.23, 8.79], [3.89, 1.91, 6.4], [8.21, 0.59, 9.74], [10.4, 8.53, 4.2], [2.39, 0.0, 9.56], [6.64, 4.0, 0.58], [4.54, 9.84, 4.23], [5.13, 9.64, 7.57], [5.43, 9.27, 10.72], [1.91, 9.1, 6.79], [10.42, 6.28, 7.58], [1.13, 3.66, 5.51]]}}, "density": {"method": "The volume that VASP's r²SCAN+rVV10 gave after the learned potential's quench.", "known_error": "It was 4% from the measured density (root mean square) in 45 oxide glasses and dense films.", "g_per_cm3": 5.04}, "thermal_conductivity": {"method": "Calculated by the harmonic theory of Allen and Feldman, in r²SCAN+rVV10 without spin, by our plane-wave PAW DFT code. That relaxed the cell's atoms again at its volume, to 0.003 eV/Å, and found its force constants by perturbation theory, at 500 eV and Γ. They were interpolated to 4×4×4 wavevectors, with the long-ranged forces of the Born charges. A mode's diffusivity sums its couplings to the others by the heat flux, and we gave that sum's delta function a Gaussian's standard deviation of 1.2 meV, which is four spacings of the lower half of the modes. The modes have Bose–Einstein statistics, and the structure is frozen at every temperature. Anharmonicity, the long free paths of sound waves, any electrons' heat and a film's interfaces are left out.", "known_error": "It usually reads low, and it failed its check on films. For about 55 bulk oxide glasses at room temperature, it gave a median 0.8 of the measured value, and 0.65 to 1.1 for eight in ten. About a quarter of those were measured as diffusivities, which we multiplied by our own heat capacities. For 19 oxide and nitride films the median was 0.8 too, but that range was 0.5 to 1.6, and it predicted the changes between one laboratory's films no better than assuming none. In–Zn and In–Ga–Zn oxides read 0.45 to 0.75, and no oxide of Hf or Zr could be checked. Other temperatures are nearly unchecked, and the cold values can be much lower still, as Si₃N₄'s was at 100 K.", "at_300_k_w_per_m_k": 1.12, "along_x_y_and_z_at_300_k_w_per_m_k": [1.23, 1.11, 1.02], "by_temperature_w_per_m_k": {"100 K": 0.516, "150 K": 0.752, "200 K": 0.92, "250 K": 1.04, "300 K": 1.12, "400 K": 1.22, "500 K": 1.27, "600 K": 1.31}}, "dielectric_response": {"method": "Perturbation theory in r²SCAN+rVV10 by our DFT code, on a shifted 2×2×2 mesh, with the ions' part from the harmonic modes at Γ. One soft mode can dominate that part in a cell.", "known_error": "These weren't themselves checked against measurements. In 356 oxide cells both constants were a median 2% above those of a method in VASP, whose static constant erred by about 25% against measured oxides. That one was 1.6 to 1.8 times too high for five of nine films with much La or Zr, and only 0.4 to 0.6 of the four highest measured constants, those of Nb₂O₅, SrTa₂O₆, LaLuO₃ and a bismuth borate.", "electronic_dielectric_constant": 4.58, "static_dielectric_constant": 20.0, "mean_born_charges_e": {"Al": 2.96, "Nb": 5.66, "O": -2.53, "Sc": 3.8, "Zr": 5.17}}, "notes_on_the_results": {"remarks": ["1 of the 6 melts showed Bragg peaks at first, and ended amorphous only when cooled again, faster."]}, "run_times": ["r²SCAN+rVV10 relaxation, perturbation theory with a field and Allen–Feldman sums in our DFT code (101 atoms): 496 s on 16 vCPUs (AMD EPYC)."]}